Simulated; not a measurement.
{"formula": "BiNiNpO6", "space_group": "P-31c", "property": "magnetic ground state among collinear orders", "method": {"name": "r²SCAN+U (U = 2.4 eV on Ni and 1 eV on Np)", "program": "dft", "known_error": "On oxides and halides with a U in our tests, it told rightly whether a magnet has a net moment or is an antiferromagnet in 158 of 184, missed measured ordered moments by 0.3 μB on average, and gave an order to 10 of 11 that really have none."}, "notes": ["The moments are spins alone, and a site's is that within a sphere whose radius is about 0.4 of its atom's shortest bond.", "The values with spin–orbit coupling rest on a further run, with no atom moved and the spins started along c. All the others leave it out.", "The ground state's two gaps alone don't show whether spin–orbit coupling has inverted the bands.", "In our tests on oxides of divalent Mn or Ni, the gap in r²SCAN with a U was mostly too narrow, by up to 1.8 eV.", "With spin–orbit coupling a gap in r²SCAN+U is usually too narrow, unless the bands are inverted, so it needn't be nearer the real one than the gap without."], "caution": "Some of these results are doubtful; see the notes after them.", "values": {"magnetic_order": "antiferromagnetic", "kind_of_order_is_decided_in_this_method": false, "net_moment_μB_per_formula_unit": 0.0, "site_moments_μB": {"Ni": [1.67, -1.67], "O": [0.04, -0.04]}, "with_spin_orbit": {"sizes_of_spin_moments_μB": {"Ni": 1.66}}, "without_it_on_the_same_k_points": {"sizes_of_spin_moments_μB": {"Ni": 1.67}}, "list_of_orders": [{"order": "the ground state's order (spins opposed in none of the Ni–Ni pairs at 5.30 Å and all at 5.91 Å)", "energy_meV_per_magnetic_atom": -0.5}, {"order": "spins opposed in 2/3 of the Ni–Ni pairs at 5.30 Å and half at 5.91 Å", "energy_meV_per_magnetic_atom": -0.5}, {"order": "spins opposed in 2/3 of the Ni–Ni pairs at 5.30 Å and 2/3 at 5.91 Å", "energy_meV_per_magnetic_atom": -0.5}, {"order": "spins opposed in 2/3 of the Ni–Ni pairs at 5.30 Å and 1/3 at 5.91 Å", "energy_meV_per_magnetic_atom": -0.5}, {"order": "parallel spins", "energy_meV_per_magnetic_atom": 0}]}, "structure": {"cell": {"a": 5.301, "c": 10.117}, "sites": [["Bi", "2b", 0, 0, 0], ["Ni", "2c", "1/3", "2/3", 0.25], ["Np", "2d", "2/3", "1/3", 0.25], ["O", "12i", 0.0072, 0.3599, 0.6394]], "relaxed_in": "r²SCAN+U (U = 2.4 eV on Ni and 1 eV on Np)", "starting_structure": "a calculated one from the Alexandria database"}, "ground_state": {"method": "r²SCAN+U", "program": "dft", "energy_above_hull_meV_per_atom": 86}, "notes_on_the_results": {"notes": ["By their coarse meshes of k-points, the list's energies can be several meV off.", "The lowest orders that were compared lie within 1 meV per magnetic atom of each other, so in this method the crystal would order only below about 10 K, if at all, unless other pairs of spins couple more strongly.", "The magnetic order is undecided, since the lowest states are too close to rank with confidence. One of them has a net moment of 2.0 μB per formula unit, and the values are for another. Spins are parallel out to 5.30 Å, and opposed in all of the Ni–Ni pairs at 5.91 Å and in all at 7.94 Å. The spins form alternating (001) layers, 5.1 Å apart.", "This is the lowest state found from seven collinear starts. The list's distances and energies, per Ni, are from rougher runs with fewer k-points, on the structure relaxed from parallel spins. With the full k-points, and relaxed only where that promised a gain, this state lies 0.5 meV per Ni below parallel spins. Relaxing this order promised next to no gain, so its structure is the one to which the parallel start relaxed. The gap depends on the order: in r²SCAN+U and on the same k-points, another state, with a net moment of 2.0 μB per formula unit, has a gap that is 0.18 eV narrower. The list leaves out further states, from −0.3 up.", "A run that starts from free atoms' orbitals, with high parallel spins, ends instead in a metal. That lies 16 meV per atom above the lowest state that a search of the orbitals finds, with both on a starting guess that a learned potential had relaxed and DFT hadn't."]}}